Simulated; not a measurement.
{"formula": "ZrSiO4", "space_group": "I4_1/a", "property": "lattice thermal conductivity", "of": {"temperature_K": 600}, "method": {"name": "the phonons' Boltzmann equation with three-phonon, four-phonon and isotope scattering, and wave-like tunnelling between branches, on forces from r²SCAN", "program": "The DFT code, phono3py 4.13 and FourPhonon 1.3, with our own scripts for the force constants", "known_error": "In our test of r²SCAN near 300 K on 44 crystals that are bonded in three dimensions, it lay typically 13% above single crystals' measured values and 50% above polycrystals', and one in ten was off by a factor of 2."}, "notes": ["The conductivity is a mean over directions, for the perfect lattice as it is at 0 K, whether or not that survives to this temperature.", "The force constants were fitted to the forces in 118 randomly displaced supercells, with Born charges found by perturbation theory with r²SCAN.", "The strongest bonds set the cubic forces' share, which says little of a loosely held atom.", "The carriers' medians are weighted by the heat that each mode carries, and that of the free path needn't be the product of the other two. These medians follow whichever modes still carry the heat, so more scattering can raise them.", "Branches are counted from the lowest at each wavevector.", "The phonons' mesh has 810 wavevectors, and a listed mode's share of the heat is that of all its equivalent wavevectors together. The modes nearest Γ also stand for the longer waves that the mesh misses, so their shares, and those of the lowest frequencies, depend on the mesh.", "Tunnelling between branches is in the conductivity, and is left out of the shares of the heat and of the medians. Tunnelling isn't calculated again for any figure in grains, with one isotope or without four-phonon scattering.", "The grains' walls are taken to scatter every phonon.", "Wavevectors q are in the reciprocal axes of the conventional cell.", "The remaining notes are on the crystal's structure and ground state.", "The measured crystal that matches it was made under high pressure, and may be only metastable at normal pressure.", "A real form can lie above another if it is made at high pressure or temperature. DFT can also misrank two forms, as r²SCAN puts rutile above anatase, and hcp Co above bcc.", "The gap in r²SCAN is typically 20 to 30% too narrow, by our tests."], "structure": {"origin_choice": 2, "cell": {"a": 4.739, "c": 10.534}, "sites": [["Zr", "4a", 0, 0.25, 0.125], ["Si", "4b", 0, 0.25, 0.625], ["O", "16f", 0.1569, 0.0087, 0.2977]], "relaxed_in": "r²SCAN", "starting_structure": "a measured one from the Crystallography Open Database"}, "values": {"conductivity_W_per_m_K": 7.9, "conductivity_by_axis_W_per_m_K": {"a": 8.9, "b": 8.9, "c": 6.0}, "isotopically_pure_conductivity_W_per_m_K": 8.0, "conductivity_in_100_nm_grains_W_per_m_K": 6.1, "lattice_thermal_diffusivity_mm2_per_s": 2.1, "isochoric_heat_capacity_MJ_per_m3_K": 3.7, "heat_carriers": {"median_free_path_nm": 21, "median_speed_km_per_s": 4.3, "median_lifetime_ps": 4.0, "percent_of_heat_capacity_that_carries_half_the_heat": 0.95}, "frequency_below_which_heat_is_carried_cm-1": {"50%": 108, "90%": 399}, "percent_of_heat_by_frequency_cm-1": {"0 to 100": 44, "100 to 200": 32, "200 to 300": 9, "300 to 400": 5, "400 to 500": 4, "500 to 600": 2, "over 600": 4}, "percent_of_heat_by_branch": {"1": 24, "2": 25, "3": 24, "4": 2, "5": 3, "6": 2, "7 to 36": 19}, "modes_that_carry_the_most_heat": [{"branch": 3, "at": "q = (1/9, 0, 0)", "equivalent_wavevectors": 4, "frequency_cm-1": 72, "speed_km_per_s": 9.1, "lifetime_ps": 15, "percent_of_heat": 6.0}, {"branch": 3, "at": "q = (1/9, 0, 1/5)", "equivalent_wavevectors": 8, "frequency_cm-1": 86, "speed_km_per_s": 8.3, "lifetime_ps": 6.5, "percent_of_heat": 3.4}, {"branch": 2, "at": "q = (1/9, 0, 0)", "equivalent_wavevectors": 4, "frequency_cm-1": 41, "speed_km_per_s": 5.6, "lifetime_ps": 22, "percent_of_heat": 3.3}, {"branch": 1, "at": "q = (1/9, 0, 1/5)", "equivalent_wavevectors": 8, "frequency_cm-1": 46, "speed_km_per_s": 4.6, "lifetime_ps": 19, "percent_of_heat": 2.9}, {"branch": 2, "at": "q = (1/9, 0, 1/5)", "equivalent_wavevectors": 8, "frequency_cm-1": 50, "speed_km_per_s": 5.1, "lifetime_ps": 12, "percent_of_heat": 2.4}, {"branch": 2, "at": "q = (1/9, 1/9, 0)", "equivalent_wavevectors": 4, "frequency_cm-1": 53, "speed_km_per_s": 5.0, "lifetime_ps": 24, "percent_of_heat": 2.3}, {"branch": 1, "at": "q = (1/9, 0, 0)", "equivalent_wavevectors": 4, "frequency_cm-1": 35, "speed_km_per_s": 4.4, "lifetime_ps": 22, "percent_of_heat": 2.1}, {"branch": 3, "at": "q = (1/9, 1/9, 1/5)", "equivalent_wavevectors": 8, "frequency_cm-1": 111, "speed_km_per_s": 8.1, "lifetime_ps": 4.5, "percent_of_heat": 2.0}], "heat_capacity_weighted_anharmonic_linewidth_percent_of_frequency": 1.9, "cubic_forces_at_classical_thermal_displacements_percent_of_harmonic": 16, "four_phonon_percent_of_heat_carrying_phonons_scattering": 5, "tunnelling_percent_of_conductivity": 8}, "ground_state": {"method": "r²SCAN", "program": "dft", "energy_above_hull_meV_per_atom": 69, "magnetic_order": "none"}, "notes_on_the_results": {"notes": ["The conductivity would be 5% higher without four-phonon scattering, and unchanged in the relaxation-time approximation.", "Our own correction for the longest sound waves, which phono3py's mesh samples poorly, gives 12% of the conductivity.", "A separate calculation of its harmonic spectrum, by frozen waves, found no imaginary mode at its own wavevectors.", "The remaining notes are on the crystal's structure and ground state.", "The crystal lies 69 meV per atom above another structure of this formula, a measured one (COD 9005518) in space group I4_1/amd."]}, "run_times": {"this_property": ["Drawing of randomly displaced supercells: 2 s on 4 vCPUs (AMD EPYC).", "r²SCAN single point, 34 runs (60 atoms): from 6 s to 11 s (both of those: 2×2×2 k-mesh) on 16 vCPUs (AMD EPYC), summing to 4.6 min.", "r²SCAN single point, 88 runs: from 8 s (36 atoms, 6 k-points) to 20 s (48 atoms, 12 k-points) on 4 vCPUs (AMD EPYC), summing to 21 min.", "r²SCAN DFPT permittivity and Born charges with their ground state (12 atoms, 75 k-points, 75-point k-mesh for the density and further k-points of its own for the field's response): 6 s on 16 vCPUs (AMD EPYC).", "phono3py and FourPhonon, phonon Boltzmann transport with three-phonon scattering and randomly sampled four-phonon processes, after a fit of force constants to given forces (12 atoms, 810 three-phonon q-points): 3.4 min on 16 vCPUs (Intel Xeon).", "Together these used 3.6 vCPU-hours."]}}